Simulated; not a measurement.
{"formula": "Y5In2Ga2", "space_group": "Cmce", "property": "electric field gradients and quadrupole couplings", "method": {"name": "r²SCAN", "program": "dft", "known_error": "In our tests on 74 crystals, 83 quadrupole couplings of various elements lay typically 10% from the measured ones, and within 25% four times in five, though small ones can be far off."}, "notes": ["The gradients are for atoms at rest. Vzz is the tensor's principal value of largest size. A coupling is the size of eQVzz/h, for the isotope's tabulated quadrupole moment Q (Stone, IAEA, INDC(NDS)-0833, 2021). A site's number counts its element's sites in the structure's order.", "Spin–orbit coupling is left out, which can move the gradients at and beside In. In our tests it moved some heavy elements' by next to nothing, and Bi's in Bi₂Se₃ by over half."], "caution": "Some of these results are doubtful; see the notes after them.", "structure": {"cell": {"a": 15.933, "b": 7.886, "c": 7.67}, "sites": [["Y", "4a", 0, 0, 0], ["Y", "16g", 0.1302, 0.1859, 0.3229], ["In", "8d", 0.2183, 0, 0], ["Ga", "8f", 0, 0.1166, 0.6193]], "relaxed_in": "r²SCAN", "starting_structure": "a calculated one from the Alexandria database"}, "values": {"sites": {"Y1": {"Vzz_1e21_V_per_m2": 3.81, "asymmetry": 0.43}, "Y2": {"Vzz_1e21_V_per_m2": 3.43, "asymmetry": 0.59}, "In": {"Vzz_1e21_V_per_m2": 14.8, "asymmetry": 0.13, "isotope": "115In", "quadrupole_coupling_size_MHz": 276, "highest_NQR_line_MHz": 45.9}, "Ga": {"Vzz_1e21_V_per_m2": 3.21, "asymmetry": 0.79, "Vzz_axis": "towards a neighbouring Ga", "isotope": "69Ga", "quadrupole_coupling_size_MHz": 13.3, "highest_NQR_line_MHz": 7.29}}}, "ground_state": {"method": "r²SCAN", "program": "dft", "energy_above_hull_meV_per_atom": 60, "magnetic_order": "none"}, "notes_on_the_results": {"notes": ["By Löwdin's projections, Ga's p orbital along the axis of Vzz holds 0.80 electrons, and the two across it 0.96 each on average. These counts move charge from anions to cations, so they compare only between sites with like neighbours, and to about 0.03 electron. In our tests an imbalance of under 0.2 electron followed the gradient poorly.", "At Y1, Y2 and In, a coarser mesh of k-points may change the gradient by up to a quarter, or by 0.04 × 10²¹ V/m² where it is small."]}, "run_times": {"this_property": ["r²SCAN single point with electric field gradients, 2 runs (18 atoms): 10 s (200 k-points) and 16 s (384 k-points) on 16 vCPUs (AMD EPYC).", "r²SCAN single point (18 atoms, 200 k-points): 14 s on 16 vCPUs (AMD EPYC).", "Together these used 11 vCPU-minutes."]}}